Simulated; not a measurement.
{"formula": "Rb4La3BiS8", "space_group": "R-3m", "property": "band gap", "method": {"name": "HSE06, without phonons or spin–orbit coupling, but for the values that name the coupling", "program": "dft", "known_error": "In our tests on 56 compounds of Tl, Pb or Bi, HSE06 without spin–orbit coupling missed the measured gap by 0.5 eV on average, and was usually too wide."}, "notes": ["Whether the gap is direct is left open, since the calculated cell is nearly 4 copies of a smaller one, whose bands it folds together.", "The change that spin–orbit coupling makes to the gap is from HSE06 made self-consistent with it.", "In our tests on 16 gaps under 4 eV, HSE06 with the coupling was 0.2 eV narrower than measured on average, and it can be 1 eV narrower in an ionic crystal."], "structure": {"cell": {"a": 8.513, "c": 22.819}, "sites": [["Rb", "3a", 0, 0, 0], ["Rb", "9e", 0.5, 0, 0], ["La", "9d", 0.5, 0, 0.5], ["Bi", "3b", 0, 0, 0.5], ["S", "6c", 0, 0, 0.2339], ["S", "18h", 0.1647, 0.8353, 0.5672]], "relaxed_in": "r²SCAN+rVV10", "starting_structure": "a calculated one from the Alexandria database"}, "values": {"band_gap_eV": 3.31, "gap_type": null, "least_direct_gap_eV": null, "band_gap_with_spin_orbit_eV": 2.88}, "ground_state": {"method": "r²SCAN+rVV10", "program": "dft", "energy_above_hull_meV_per_atom": 0, "band_gap_eV": 2.87, "band_gap_with_spin_orbit_eV": 2.49, "magnetic_order": "none"}, "run_times": {"this_property": ["HSE06 single point with band energies, 2 runs (16 atoms): 17 s (2×2×2 k-mesh, bands at 2 k-points) and 28 s (25 k-points, bands at 5 k-points) on 16 vCPUs.", "HSE06+SOC single point with band energies (16 atoms, 2×2×2 k-mesh, bands at 2 k-points): 2.9 min on 16 vCPUs (Intel Xeon).", "Together these used 58 vCPU-minutes."]}}